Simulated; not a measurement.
{"formula": "La6Ge2AsTe3", "space_group": "C2/m", "property": "Bader charges", "method": {"name": "r²SCAN+rVV10, with Bader's analysis of the density", "program": "our DFT code", "known_error": "In our tests on over 100 crystals, our DFT code's and VASP's mean charges of an element differed by 0.01 e in the median, and by about 0.3 e at most, in perchlorates, where our DFT code's match a calculation with all the electrons."}, "notes": ["A Bader charge is not an oxidation state: in a salt it's usually smaller, and in an alloy it also counts how the atoms share the space.", "Our own script averages the atoms' charges, and gives any maximum of the density on a bond between two like atoms of a non-metal or metalloid to those atoms.", "Electrons between the atoms, as in an electride, count as an atom's unless the density has a maximum there.", "The values leave out spin–orbit coupling."], "values": {"mean_charges_e": {"La": 1.58, "Ge": -1.89, "As": -1.75, "Te": -1.32}, "mean_basin_volumes_Å3": {"La": 24.1, "Ge": 37.6, "As": 36.6, "Te": 43.1}}, "structure": {"cell": {"a": 19.699, "b": 4.467, "c": 9.058, "beta": 104.38}, "sites": [["La", "4i", 0.162, 0, 0.0986], ["La", "4i", 0.1723, 0, 0.5691], ["La", "4i", 0.4933, 0, 0.7626], ["Ge", "4i", 0.3343, 0, 0.6688], ["As", "2a", 0, 0, 0], ["Te", "2c", 0, 0, 0.5], ["Te", "4i", 0.3343, 0, 0.1665]], "relaxed_in": "r²SCAN+rVV10", "starting_structure": "a calculated one from the Alexandria database"}, "ground_state": {"method": "r²SCAN+rVV10", "program": "our DFT code", "energy_above_hull_meV_per_atom": 0, "magnetic_order": "none"}, "run_times": {"this_property": ["Our DFT code, r²SCAN+rVV10 single point with Bader charges (12 atoms, 270 k-points): 31 s on 16 vCPUs (AMD EPYC)."]}}